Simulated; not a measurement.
{"series": "Re through openings in monolayer 1T-HfS₂", "what_changes": "the opening", "about": "These values are gathered from the members' own records, and the series may have further members that aren't given here. A pair of members is compared in the methods that have both. The methods disagree on it if two put it in opposite orders, each by more than any stated margin, and it's otherwise too close to tell if one is within that margin. Signs are counted likewise. A percentage is null where the mean size is within the margin. Agreement between methods doesn't show that they're right.", "quantities": [{"quantity": "the barrier for one neutral atom to pass through, from where it lands on the upper face (0 where it falls into the opening; a low one can hide a deep trap, as it leaves out the energy to get away), in eV", "methods_and_checks": ["Plane-wave PAW DFT in our DFT code, on a neutral, free-standing sheet. r²SCAN+rVV10 (in TaS₂ and NbS₂, rev-vdW-DF2) relaxed the minima and paths, which the learned potential PET-MAD-S 1.6 proposed, and the other functionals are single points at its structures. The barriers are unchecked, as we found no measured one for a metal's passage through a known opening. Against related measurements, mostly on supported sheets or bulk crystals, r²SCAN+rVV10 missed two of our marks. Taking a top under the free atom's energy plus 0.3 eV as passable, it gave 4 of 5 reported outcomes (3 of them inferred with DFT's help), but not the only one that was blocked, Au at bilayer silica. For K on graphene it gave a binding 46% (0.46 eV) stronger, and a height just over 7% lower, than those on graphite, against marks of 25% and 7%. It met our marks on 6 bond lengths in graphene's holes (1.2% off on average; 4 are EXAFS fits of N-doped carbon powders) and on adatoms' sites and magnetism (5 of 6 right, but not Co's site). The search can miss a lower path or minimum. A second one, with other random starts and twice the effort, moved 5 of 58 random cases' barriers by over 0.1 eV: one down by 0.4 eV (53%), and four up by 8 to 14%. Another learned potential led DFT to a barrier over 0.1 eV lower in 2 of 27 (by 4 to 5%), and to such a deeper minimum in 1 of 28 (by 7% of its binding). Cells about twice as large moved 10 barriers by 0.05 eV on average (1.5% of their mean, but 45% of the smallest), and their binding energies by up to 7%, though the cases that depend most on the k-mesh weren't among them. In 4 cases VASP, on the same structures, differed by up to 0.02 eV in the barrier (at most 8%) and up to 0.13 eV in the binding energy (29% of that one)."], "members": [{"member": "no defect", "note": "The finer k-mesh moved r²SCAN+rVV10's binding energy from 4.15 to 3.84 eV, so it probably depends on the cell's size too.", "r²SCAN+rVV10": 1.9, "HSE06+rVV10": 1.95, "rev-vdW-DF2": 1.68, "RPBE": 1.65}, {"member": "one S vacancy in the upper face", "r²SCAN+rVV10": 1.65, "HSE06+rVV10": 1.74, "rev-vdW-DF2": 1.45, "RPBE": 1.61}, {"member": "two S vacancies, one in each face and as close as they can be", "note": "In r²SCAN+rVV10 the opening holds the atom 1.8 eV more tightly than the perfect sheet does, so getting away costs more than passing.", "r²SCAN+rVV10": 1.38, "HSE06+rVV10": 1.54, "rev-vdW-DF2": 1.0, "RPBE": 1.23}], "agreement": {"margin": 0.1, "all methods": {"on_each_member's_sign": {"agree": 3, "disagree": 0}, "on_each_pair's_order": {"agree": 2, "disagree": 0, "too_close_to_tell": 1}}, "HSE06+rVV10 against r²SCAN+rVV10": {"on_each_member's_sign": {"agree": 3, "disagree": 0}, "on_each_pair's_order": {"agree": 3, "disagree": 0}, "mean_difference": 0.1, "mean_absolute_difference_as_percent_of_the_mean_size": 6.1, "mean_absolute_difference_in_changes_between_members_as_percent_of_their_mean_size": 21.2}, "rev-vdW-DF2 against r²SCAN+rVV10": {"on_each_member's_sign": {"agree": 3, "disagree": 0}, "on_each_pair's_order": {"agree": 3, "disagree": 0}, "mean_difference": -0.267, "mean_absolute_difference_as_percent_of_the_mean_size": 16.2, "mean_absolute_difference_in_changes_between_members_as_percent_of_their_mean_size": 34.6}, "RPBE against r²SCAN+rVV10": {"on_each_member's_sign": {"agree": 3, "disagree": 0}, "on_each_pair's_order": {"agree": 2, "disagree": 0, "too_close_to_tell": 1}, "mean_difference": -0.147, "mean_absolute_difference_as_percent_of_the_mean_size": 8.9, "mean_absolute_difference_in_changes_between_members_as_percent_of_their_mean_size": 40.4}}}, {"quantity": "the atom's binding energy in the deepest minimum that was found at the opening with the sheet's atoms in their places, from the free atom (positive where it binds), in eV", "methods_and_checks": ["Plane-wave PAW DFT in our DFT code, on a neutral, free-standing sheet. r²SCAN+rVV10 (in TaS₂ and NbS₂, rev-vdW-DF2) relaxed the minima and paths, which the learned potential PET-MAD-S 1.6 proposed, and the other functionals are single points at its structures. The barriers are unchecked, as we found no measured one for a metal's passage through a known opening. Against related measurements, mostly on supported sheets or bulk crystals, r²SCAN+rVV10 missed two of our marks. Taking a top under the free atom's energy plus 0.3 eV as passable, it gave 4 of 5 reported outcomes (3 of them inferred with DFT's help), but not the only one that was blocked, Au at bilayer silica. For K on graphene it gave a binding 46% (0.46 eV) stronger, and a height just over 7% lower, than those on graphite, against marks of 25% and 7%. It met our marks on 6 bond lengths in graphene's holes (1.2% off on average; 4 are EXAFS fits of N-doped carbon powders) and on adatoms' sites and magnetism (5 of 6 right, but not Co's site). The search can miss a lower path or minimum. A second one, with other random starts and twice the effort, moved 5 of 58 random cases' barriers by over 0.1 eV: one down by 0.4 eV (53%), and four up by 8 to 14%. Another learned potential led DFT to a barrier over 0.1 eV lower in 2 of 27 (by 4 to 5%), and to such a deeper minimum in 1 of 28 (by 7% of its binding). Cells about twice as large moved 10 barriers by 0.05 eV on average (1.5% of their mean, but 45% of the smallest), and their binding energies by up to 7%, though the cases that depend most on the k-mesh weren't among them. In 4 cases VASP, on the same structures, differed by up to 0.02 eV in the barrier (at most 8%) and up to 0.13 eV in the binding energy (29% of that one)."], "members": [{"member": "no defect", "note": "The finer k-mesh moved r²SCAN+rVV10's binding energy from 4.15 to 3.84 eV, so it probably depends on the cell's size too.", "r²SCAN+rVV10": 3.84, "HSE06+rVV10": 3.56, "rev-vdW-DF2": 4.29, "RPBE": 3.3}, {"member": "one S vacancy in the upper face", "r²SCAN+rVV10": 4.91, "HSE06+rVV10": 4.76, "rev-vdW-DF2": 4.97, "RPBE": 4.05}, {"member": "two S vacancies, one in each face and as close as they can be", "r²SCAN+rVV10": 5.66, "HSE06+rVV10": 5.44, "rev-vdW-DF2": 5.62, "RPBE": 4.67}], "agreement": {"margin": 0.1, "all methods": {"on_each_member's_sign": {"agree": 3, "disagree": 0}, "on_each_pair's_order": {"agree": 3, "disagree": 0}}, "HSE06+rVV10 against r²SCAN+rVV10": {"on_each_member's_sign": {"agree": 3, "disagree": 0}, "on_each_pair's_order": {"agree": 3, "disagree": 0}, "mean_difference": -0.217, "mean_absolute_difference_as_percent_of_the_mean_size": 4.5, "mean_absolute_difference_in_changes_between_members_as_percent_of_their_mean_size": 7.1}, "rev-vdW-DF2 against r²SCAN+rVV10": {"on_each_member's_sign": {"agree": 3, "disagree": 0}, "on_each_pair's_order": {"agree": 3, "disagree": 0}, "mean_difference": 0.157, "mean_absolute_difference_as_percent_of_the_mean_size": 3.8, "mean_absolute_difference_in_changes_between_members_as_percent_of_their_mean_size": 26.9}, "RPBE against r²SCAN+rVV10": {"on_each_member's_sign": {"agree": 3, "disagree": 0}, "on_each_pair's_order": {"agree": 3, "disagree": 0}, "mean_difference": -0.797, "mean_absolute_difference_as_percent_of_the_mean_size": 16.6, "mean_absolute_difference_in_changes_between_members_as_percent_of_their_mean_size": 24.7}}}]}